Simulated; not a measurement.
{"formula": "Sc2Si2O7", "space_group": "Fd-3m", "property": "Bader charges", "method": {"name": "r²SCAN, with Bader's analysis of the density", "program": "our DFT code", "known_error": "In our tests on over 100 crystals, our DFT code's and VASP's mean charges of an element differed by 0.01 e in the median, and by about 0.3 e at most, in perchlorates, where our DFT code's match a calculation with all the electrons."}, "notes": ["Sites are numbered by element in the order of the structure's list, and are given only where an element's atoms differ by 0.05 e or more.", "A Bader charge is not an oxidation state: in a salt it's usually smaller, and in an alloy it also counts how the atoms share the space.", "Our own script averages the atoms' charges, and gives any maximum of the density on a bond between two like atoms of a non-metal or metalloid to those atoms.", "The remaining notes are on the crystal's structure and ground state.", "The measured crystal that matches it was made under high pressure, and may be only metastable at normal pressure.", "A real form can lie above another if it is made at high pressure or temperature. DFT can also misrank two forms, as r²SCAN puts rutile above anatase, and hcp Co above bcc.", "The gap in r²SCAN is typically 20 to 30% too narrow, by our tests."], "caution": "The crystal's structure or ground state is in some doubt; see the notes after the results.", "structure": {"origin_choice": 2, "cell": {"a": 9.286}, "sites": [["Sc", "16c", 0, 0, 0], ["Si", "16d", 0.5, 0.5, 0.5], ["O", "8a", 0.125, 0.125, 0.125], ["O", "48f", 0.4261, 0.125, 0.125]], "relaxed_in": "r²SCAN", "starting_structure": "a measured one from the Crystallography Open Database"}, "values": {"mean_charges_e": {"Sc": 2.12, "Si": 3.34, "O": -1.56}, "charges_of_unlike_sites_e": {"O1": -1.36, "O2": -1.59}, "mean_basin_volumes_Å3": {"Sc": 8.2, "Si": 2.5, "O": 11.2}}, "ground_state": {"method": "r²SCAN", "program": "our DFT code", "energy_above_hull_meV_per_atom": 68, "magnetic_order": "none"}, "notes_on_the_results": {"notes": ["The remaining notes are on the crystal's structure and ground state.", "The crystal lies 68 meV per atom above another structure of this formula, a measured one (COD 1528085) in space group C2/m."]}, "run_times": {"this_property": ["Our DFT code, r²SCAN single point with Bader charges (22 atoms, 6×6×6 k-mesh): 14 s on 4 vCPUs (AMD EPYC)."]}}